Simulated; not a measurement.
{"formula": "Cs4H2ClF", "space_group": "Imma", "property": "band gap", "method": {"name": "HSE06, without phonons or spin–orbit coupling, but for the values that name the coupling", "program": "dft"}, "notes": ["HSE06's band edges were sought on its k-mesh, at points where the ground state's bands lie at or near their edges, and where its own levels pointed to a narrower gap. So a place that symmetry doesn't fix is usually taken from those bands, and is only rough.", "Coordinates of k are in the reciprocal axes of the conventional cell."], "structure": {"cell": {"a": 9.004, "b": 9.05, "c": 12.803}, "sites": [["Cs", "8h", 0, 0.0222, 0.2612], ["Cs", "8i", 0.2374, 0.25, 0.49], ["H", "4a", 0, 0, 0], ["H", "4c", 0.25, 0.25, 0.25], ["Cl", "4d", 0.25, 0.25, 0.75], ["F", "4b", 0, 0, 0.5]], "relaxed_in": "r²SCAN+rVV10", "starting_structure": "a calculated one from the Alexandria database"}, "values": {"band_gap_eV": 4.24, "gap_type": "indirect", "valence_top_at": "zone-boundary point k = (0.5, 0, 0.5)", "conduction_bottom_at": "zone-boundary point k = (0, 0.5, 0.5)", "least_direct_gap_eV": 4.32, "least_direct_gap_at": "near k = (0, 0.43, 0.43)", "band_gap_with_spin_orbit_eV": 4.24}, "ground_state": {"method": "r²SCAN+rVV10", "program": "dft", "energy_above_hull_meV_per_atom": 43, "band_gap_eV": 3.56, "magnetic_order": "none"}, "notes_on_the_results": {"notes": ["Spin–orbit coupling doesn't change the gap in r²SCAN on this structure, and so is taken not to change HSE06's."], "on_the_method": {"known_error": "In our tests on ten ionic halides to which it gave 4 to 6 eV, HSE06 was 1.1 to 2.6 eV narrower than the measured band gap."}}, "run_times": {"this_property": ["HSE06 single point with band energies (16 atoms, 2×2×2 k-mesh, bands at 3 k-points): 20 s on 16 vCPUs (Intel Xeon).", "r²SCAN single point, 2 runs (16 atoms): 8 s (16 k-points) and 15 s (72 k-points) on 4 vCPUs (Intel Xeon).", "r²SCAN single point with band energies, 2 runs (16 atoms, 16 k-points): 7 s (bands at 47 k-points) and 16 s (bands at 57 k-points) on 16 vCPUs (Intel Xeon).", "r²SCAN single point with band energies (16 atoms, 16 k-points, bands at 11 k-points): 14 s on 4 vCPUs (Intel Xeon).", "r²SCAN+SOC single point with band energies (16 atoms, 16 k-points, with a search for the band edges over many further k-points): 29 s on 16 vCPUs (Intel Xeon).", "Together these used 22 vCPU-minutes.", "Of these, the runs added for a study of the band edges with spin–orbit coupling (methods run: r²SCAN, r²SCAN+SOC) used 16 vCPU-minutes.", "A calculation may also rest on runs that weren't added for it."]}}